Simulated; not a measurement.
{"formula": "YAgSe2", "space_group": "P2_12_12_1", "property": "point defect", "of": {"defect": "Y vacancy"}, "method": {"name": "r²SCAN supercell at one k-point, searched from several starting structures in PBEsol, corrected for its size, and set against HSE06's band edges", "program": "VASP 6.6.1, with our DFT code for the band edges and the permittivity, and pydefect 0.10.1 for the correction"}, "notes": ["Charges from +3 to −3 were calculated, in a supercell of 64 atoms whose images lie 10.9 Å apart. There, at one mean-value k-point, away from Γ, VASP relaxed 58 defect structures with PBEsol, and then, with r²SCAN, the best at each charge that the defect held. A relaxation stops, often at its first step in the second functional, once it is predicted to gain under 4 meV more in the first or 8 meV in the second, and that gain is counted. One that runs out of steps may have up to 50 meV left. The size correction (after Kumagai and Oba) uses a static permittivity of 14.6 to 17.3 by axis.", "Only the nearest neighbours are listed, so longer bonds may be left out.", "The remaining notes are on the crystal's structure and ground state.", "A real form can lie above another if it is made at high pressure or temperature. DFT can also misrank two forms, as r²SCAN puts rutile above anatase, and hcp Co above bcc.", "r²SCAN puts Cu's and Ag's filled d levels too high, so such a compound's gap is typically 0.6 to 1.1 eV too narrow, and can close."], "caution": "Some of these results are doubtful; see the notes after them.", "values": {"host_band_gap_eV": 2.06, "stable_charges": null, "transition_levels": [{"charges": "+1/-2", "above_valence_band_eV": 0.14, "below_conduction_band_eV": 1.92}, {"charges": "-2/-3", "above_valence_band_eV": null, "below_conduction_band_eV": null}], "formation_energy_with_fermi_level_at_valence_band_top_eV": {"+3": 2.47, "+2": 2.41, "+1": 2.37, "-1": 2.73, "-2": 2.79, "-3": null}, "formation_energy_with_fermi_level_in_mid_gap_eV": null, "growth_for_these_energies": {"favours_the_defect": "most", "chemical_potentials_from_elements_at_0_K_eV": {"Y": -5.43}, "in_equilibrium_with": ["solid AgSe₂ (structure by analogy)"]}, "opposite_growth": {"chemical_potentials_from_elements_at_0_K_eV": {"Y": -4.88}, "in_equilibrium_with": ["elemental Ag", "solid Y₂Se₃ from the Materials Project"], "adds_to_formation_energy_eV": 0.55}, "unpaired_electrons": {"+1": 0, "-2": 1, "-3": 0}}, "structure": {"cell": {"a": 4.243, "b": 6.821, "c": 13.787}, "sites": [["Ag", "4a", 0.005, 0.2051, 0.3743], ["Y", "4a", 0.2302, 0.7055, 0.3725], ["Se", "4a", 0.2305, 0.5905, 0.7262], ["Se", "4a", 0.2349, 0.991, 0.5258]], "relaxed_in": "r²SCAN", "starting_structure": "a calculated one from the Materials Project"}, "ground_state": {"method": "r²SCAN", "program": "our DFT code", "energy_above_hull_meV_per_atom": 10, "magnetic_order": "none"}, "notes_on_the_results": {"notes": ["Aligned by the mean electrostatic potential, HSE06's valence-band top lies 0.33 eV below r²SCAN's, and its conduction-band bottom 0.16 eV above r²SCAN's, whose gap is 1.57 eV with the supercell's settings. Unless it is said below, a deep level stays put while those edges move, so its depth changes by that edge's shift.", "The level (+1/−2) is where those two charges cross, but the charge 0 may be stable between them, since its hole might trap itself in so polar a crystal, and no distortion that would trap it was calculated. The charge of +1 may not be stable at all, since the state at a charge of 0 may lie lower. At a charge of −2 the hole has a wide orbital made of the band's own states, so that hole's energy is counted from the valence-band top, and moves with it from r²SCAN to HSE06.", "At a charge of −3, one Ag atom nearby moves 1.3 Å towards the site, and then has 4 Se at 2.60 to 2.84 Å and 1 Ag at 3.04 Å, while one other Ag atom moves 1.2 Å towards the site. At a charge of −2, with one unpaired electron, one Ag atom nearby moves 1.6 Å towards the site, and then has 4 Se at 2.61 to 2.99 Å and 1 Ag at 3.13 Å, while one other Ag atom moves 1.4 Å towards the site. At a charge of +1, one Se atom nearby moves 2.4 Å, into the empty site, and then has 2 Se at 2.42 to 2.45 Å.", "At a charge of −1 it or the atoms near it can rearrange, but the best such structure that was found misses being stable by 0.08 eV where it comes nearest: one Ag atom nearby moves 1.5 Å towards the site, and then has 4 Se at 2.63 to 2.82 Å and 2 Ag at 3.16 to 3.20 Å, while 2 other Ag atoms move 1.0 to 1.3 Å towards the site.", "The following capture's numbers are only for information, and aren't settled, since the energy of one of its two charges isn't. At a charge of −2 the defect can capture an electron from the conduction-band bottom, which frees 1.67 eV. Its luminescence isn't settled, since with the atoms held the charge of −3 came out below its relaxed state, so these numbers are only for information. The relaxation is −0.10 eV within the cell, and −0.01 eV with the correction for its size, which would put the emission's peak at 1.68 eV.", "At a charge of +3, +1 and −1 at least one starting structure didn't settle, or rearranged the whole cell, and is left out. At a charge of −1 or above, the vacancy's holes can bond the anions around it in many ways. So further starting structures brought those anions together, or moved one towards the empty site. The most promising new structures, if any, were also relaxed in r²SCAN, and count where it finds them clearly lower. A still lower one isn't ruled out.", "These further numbers aren't settled. By r²SCAN's own states, at +3, +2, +1, 0, −1, −2 and −3, (0/−1) lies 0.12 eV inside the valence band, and (+1/−2) lies 0.14 eV above the valence-band top. A carrier in a wide orbital is counted from its band edge there, and moves with it from r²SCAN to HSE06. The energy of so spread a hole depends on the cell. At its one k-point, the perfect crystal's highest filled level lies 0.26 eV below the valence-band top.", "At a charge of −3 the search missed a lower structure, that of the next charge, so its energy and levels aren't settled. That charge may be the lowest in mid-gap, so the energy there isn't settled.", "These numbers aren't settled, and are only for information. The charges that came out stable are +1, −2 and −3. With the Fermi level at the valence-band top, the formation energy came out at 3.18 eV at a charge of −3. Counted from the valence-band top, the runs put the level (−2/−3) at 0.39 eV. In mid-gap the formation energy came out at 0.09 eV.", "With the Fermi level less than 0.66 eV below the conduction-band bottom its energy is below zero, so it would form until it had pushed the Fermi level back.", "The remaining notes are on the crystal's structure and ground state.", "The crystal lies 10 meV per atom above another structure of this formula, one built by analogy with a form of YAgTe₂, in space group P-42_1m."], "on_the_method": {"known_error": "This sort of defect wasn't checked systematically, but donors' levels deeper than 0.1 eV were 0.4 eV from measured ones on average, and anion vacancies' 0.6 eV; formation energies were 0.5 eV off for Schottky and Frenkel pairs, nearly all in halides, and a like calculation of neutral oxygen vacancies was 0.8 eV off."}}, "run_times": {"this_property": ["Our DFT code, r²SCAN single point (16 atoms, 24 k-points): 18 s on 4 vCPUs (AMD EPYC).", "Our DFT code, HSE06 single point with band energies (16 atoms, 24 k-points, bands at 2 k-points): 3.4 min on 16 vCPUs (AMD EPYC).", "Our DFT code, r²SCAN single point with band energies (16 atoms, 64 k-points, bands at 4 k-points): 32 s on 4 vCPUs (AMD EPYC).", "Our DFT code, r²SCAN DFPT Γ-point phonons, permittivity and Born charges with their ground state (16 atoms, 48 k-points, further k-points of its own for the field's response): 3.0 min on 16 vCPUs (AMD EPYC).", "pydefect, finite-size charge corrections, 73 runs: 2 to 3 s each on 4 vCPUs, summing to 2.8 min.", "Its runs, timed or not, include those on the perfect crystal, and any on an element, but not those behind its hull of competing phases."]}}